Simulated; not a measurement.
{"formula": "Cs3LiMg2Cl8", "space_group": "P-3m1", "property": "relaxed structure and formation energy", "method": {"name": "r²SCAN+rVV10", "program": "dft"}, "notes": ["A learned potential took the relaxation's first steps, and DFT finished it. No distortion of lower symmetry was looked for, except any that an order of spins or orbitals brings, so the crystal may be unstable against one.", "The hull is built from a list of measured and predicted phases of these elements, in the same method. Most of those were relaxed by a learned potential and then loosely by DFT, which in a few left the potential's cell as it was.", "A label such as Cs1 counts that element's sites, in the structure's order.", "The formation energy is relative to bcc Cs, bcc Li, hcp Mg and Cl₂ molecules.", "Our list of phases has no other structure of this formula, so none was compared.", "The gap of a halide in r²SCAN+rVV10 is typically 25 to 35% too narrow, by our tests."], "values": {"formation_energy_eV_per_atom": -2.264, "energy_above_hull_meV_per_atom": 54, "cohesive_energy_eV_per_atom": 3.56, "band_gap_eV": 5.9, "gap_is_direct": false, "least_direct_gap_eV": 5.92, "density_g_per_cm3": 2.91, "volume_Å3_per_atom": 30.04, "magnetic_order": "none", "dimensions_of_bonding": 3, "is_polar": false, "nearest_neighbours_Å": {"Mg–Cl": 2.28, "Li–Cl": 2.6, "Cs–Cl": 3.29}, "neighbours": {"Cs1": "12 Cl (6 at 3.68 and 6 at 4.15 Å)", "Cs2": "10 Cl (1 at 3.29, 3 at 3.59 and 6 at 3.61 Å)", "Li": "6 Cl at 2.60 Å [LiCl₆ octahedron, angles 84 to 96°]", "Mg": "4 Cl (1 at 2.28 and 3 at 2.34 Å) [MgCl₄ tetrahedron, angles 104 to 115°]", "Cl1": "1 Mg at 2.28 Å and 4 Cs (1 at 3.29 and 3 at 4.15 Å)", "Cl2": "1 Mg at 2.34 Å, 1 Li at 2.60 Å and 4 Cs (1 at 3.59, 2 at 3.61 and 1 at 3.68 Å)"}, "shortest_distances_of_other_pairs_Å": {"Cs–Mg": 3.86}, "lowest_mixture_of_other_formulas": [{"formula": "CsMgCl3", "space_group": "P6_3/mmc", "share_of_atoms": 0.714, "formation_energy_eV_per_atom": -2.352, "structure_is_from": "the Materials Project"}, {"formula": "Cs3Li2Cl5", "space_group": "Imm2", "share_of_atoms": 0.238, "formation_energy_eV_per_atom": -2.257, "structure_is_from": "the Materials Project"}, {"formula": "LiCl", "space_group": "Fm-3m", "share_of_atoms": 0.048, "formation_energy_eV_per_atom": -2.126, "structure_is_from": "the Materials Project"}], "energy_above_that_mixture_meV_per_atom": 54}, "structure": {"cell": {"a": 7.175, "c": 9.435}, "sites": [["Cs", "1a", 0, 0, 0], ["Cs", "2d", "1/3", "2/3", 0.3676], ["Li", "1b", 0, 0, 0.5], ["Mg", "2d", "1/3", "2/3", 0.777], ["Cl", "2d", "1/3", "2/3", 0.0187], ["Cl", "6i", 0.1622, 0.8378, 0.6739]], "relaxed_in": "r²SCAN+rVV10", "before_relaxation": {"source": "a calculated one from the Alexandria database", "space_group": "P-3m1", "cell": {"a": 7.4, "c": 9.649}, "sites": [["Cs", "1a", 0, 0, 0], ["Cs", "2d", "1/3", "2/3", 0.3577], ["Li", "1b", 0, 0, 0.5], ["Mg", "2d", "1/3", "2/3", 0.7681], ["Cl", "2d", "1/3", "2/3", 0.0072], ["Cl", "6i", 0.164, 0.836, 0.6714]]}}, "notes_on_the_results": {"notes": ["Through its 6 Cl, Li shares corners with 6 Mg. Through its 4 Cl, Mg shares corners with 3 Li. That count leaves out Cs.", "No moments survive from a start with parallel spins.", "The band gap is indirect, from M to Γ. The least direct gap lies at Γ."], "on_the_method": {"known_error": "On compounds with a large volume per atom in our tests, it missed measured formation enthalpies by 0.06 eV per atom and volumes by 1.7% on average. Its competing phases and elements may have used any of our builds. Put on one zero, their energies agreed within 0.13 meV per atom in nine of ten, but about one magnetic run in fifty ended in another state."}}, "run_times": {"relaxation_and_ground_state": ["The learned potential PET-MAD, first guess at the structure, which DFT may not use (14 atoms): 17 s on 4 vCPUs (AMD EPYC).", "r²SCAN+rVV10 single point, 2 runs (14 atoms): 19 s (108 k-points) and 22 s (36 k-points, spin-polarised) on 4 vCPUs (Intel Xeon).", "r²SCAN+rVV10 relaxation (14 atoms, 36 k-points, 5 steps): 8 s on 16 vCPUs (Intel Xeon).", "r²SCAN+rVV10 single point with band energies (14 atoms, 36 k-points, bands at 25 k-points): 8 s on 16 vCPUs (Intel Xeon).", "r²SCAN+rVV10 single point with band energies (14 atoms, 36 k-points, bands at 11 k-points): 12 s on 4 vCPUs (Intel Xeon).", "Together these used 8.9 vCPU-minutes."]}}